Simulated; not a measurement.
{"conductor": "Al3Sc (L12)", "boundary": "Σ5 (310)[001] symmetric tilt boundary", "disorientation_deg": 36.9, "guest": "F as an interstitial", "series": ["The resistance that guests add to the Σ5 (310)[001] symmetric tilt boundary of Al3Sc (L12)", "The resistance that F adds to conductors' grain boundaries"], "method": "Landauer transmission at zero bias between two semi-infinite perfect crystals, from plane-wave PAW DFT in our DFT code, in r²SCAN, PBEsol and LAK (the meta-GGA of Lebeda, Aschebrock and Kümmel), all on one structure. The junction's potential comes from a slab of 157 atoms, with about 15 Å or more of each crystal, k-points that span 38 Å or more, a Gaussian smearing of 0.1 eV and no search for lower electronic states. Each crystal's potential comes from a bulk run of its own. The plane waves fade out smoothly around 570 eV in r²SCAN, 510 eV in PBEsol and 570 eV in LAK. The conductance per area, G, is averaged over the electrons' energies at 300 K, with the atoms at rest, and is summed over 555 inequivalent k-points in r²SCAN, which the program refined. With G₁ and G₂ the perfect crystals' ballistic conductances, the specific resistance is 1/G − (1/G₁ + 1/G₂)/2, a formula that takes the arriving electrons' directions to be randomised. 1 fΩ m² is 10⁻¹⁵ Ω m². Those sizes and methods are of the cell with 1.89 guests per nm². The clean boundary has the same cutoffs, in its own repeat.", "structure_found_by": "The clean boundary is flat, ordered and at 0 K. 14,203 trials on interatomic potentials, ranked by the learned potential PET-MAD, proposed its forms, at the crystal's own composition. r²SCAN relaxed the best in a periodic bicrystal, whose boundaries are about 15 Å apart, and this is the lowest that ended soundly, or the simplest that ties with it. It was then set between two perfect crystals at r²SCAN's lattice, which were held at the offset of that bicrystal's grains, and r²SCAN relaxed the 21 Å between them again, in a slab with about 7 Å or more of each. At 0.95 guests per nm², a learned potential proposed the guest's sites, r²SCAN relaxed 6 of them, and the lowest sound one was taken. Each denser cell starts from that site in a smaller repeat, with no new search, so it needn't be the lowest form at its coverage, and whether it would form wasn't calculated. Every cell was relaxed as a bicrystal with guests at one of its two boundaries, whose grains could part and slide, and then between perfect crystals as the clean one was. The guests are an ordered array, and not a random one. The dilute guest had no moment over 0.1 μB, so no cell has spin.", "tests": "On 15 ordered grain boundaries in 11 conductors, 25 Å of each crystal in the slab changed the resistance by at most 0.5%. Relaxing a region about 10 Å thicker around each of those boundaries changed its resistance by at most 2%. As a second code, SIESTA with TBtrans repeated 200 of our smaller ordered boundaries in PBEsol, on the same structures and by the same formula. Of those, 95 had a guest, and 183 were drawn at random. It gave no result on 2 more. Our DFT code's whole resistance differed from SIESTA's by a median 1.3%, and by at most 20%. In seven null tests, in which the guest was the host's own atom in a shaken supercell, the resistance came within 1.5% of the clean boundary's, and our margin for a real change is twice that. Without the refined run, what the guests add in the main method moved by a median 0.2% of the clean boundary's resistance, and by at most 3%, in 51 cells of 19 cases. A null test at copper's coherent twin was then 3.6% off, so without that run the margin is 7% at a boundary that reflects under a tenth.", "lab_check": "We found no usable measurement of what a known amount of an impurity adds to a boundary's resistance. On elemental metals' clean boundaries this method missed its lab check, as in earlier studies, since real polycrystals resisted up to several times as much.", "the_dilute_site": {"about": "In r²SCAN, PBEsol and RPBE, on r²SCAN's structures, scaled to each method's lattice, at a fixed length and at 0 K. A negative energy favours the boundary over the guest's lowest such site in the bulk. In 20 tests, twice the area moved such an energy by about 0.04 eV on average (3 to 6% of the mean size), and by 0.2 eV at most. The lab check above isn't of these energies.", "sort": "an added atom", "distance_from_the_boundary's_plane_A": 1.09, "segregation_energy_eV": {"r²SCAN": -1.47, "PBEsol": -1.29, "RPBE": -1.3}}, "by_coverage": [{"guests_per_nm2": 0.95, "guests'_spacing_along_their_rows_and_between_those_A": [8.2, 12.9], "doubts": ["Some of these results are doubtful; see the notes after them."], "results": {"r²SCAN": {"specific_resistance_fOhm_m2": 1.81, "conductance_per_fOhm_m2": 0.2828, "perfect_crystal's_ballistic_conductance_per_fOhm_m2": 0.579, "percent_of_channels_reflected": 51.1, "program's_estimate_of_the_k_sum's_error_in_the_conductance_percent": 0.7}, "PBEsol": {"specific_resistance_fOhm_m2": 1.76, "conductance_per_fOhm_m2": 0.2873, "perfect_crystal's_ballistic_conductance_per_fOhm_m2": 0.581, "percent_of_channels_reflected": 50.6, "program's_estimate_of_the_k_sum's_error_in_the_conductance_percent": 0.7}, "LAK": {"specific_resistance_fOhm_m2": 1.84, "conductance_per_fOhm_m2": 0.28, "perfect_crystal's_ballistic_conductance_per_fOhm_m2": 0.578, "percent_of_channels_reflected": 51.5, "program's_estimate_of_the_k_sum's_error_in_the_conductance_percent": 0.7}}, "clean_boundary's_specific_resistance_fOhm_m2": {"r²SCAN": 1.79, "PBEsol": 1.76, "LAK": 1.81}, "added_resistance_fOhm_m2": {"r²SCAN": 0.02, "PBEsol": 0.0, "LAK": 0.03}, "added_as_percent_of_the_clean": {"r²SCAN": 1, "PBEsol": 0, "LAK": 2}, "agreement": "The change is within our margin of 3% in every method.", "in_r²SCAN": {"guest's_neighbours_within_1.25_times_its_shortest_bonds_A": {"Al": [1.88], "Sc": [2.13, 2.41, 2.41]}, "widening_over_the_clean_boundary_A": 0.05, "grains'_slide_from_the_start_A": 0.03, "largest_change_in_a_distance_under_3.5_A_from_the_start_A": 0.02, "guest's_Bader_charge_e": "left out, as the program doubted its basins"}, "notes_on_the_results": {"doubts": ["In r²SCAN and PBEsol and LAK this cell or the clean one lacks the second, refined self-consistent run, so their difference is less sure."]}}, {"guests_per_nm2": 1.89, "guests'_spacing_along_their_rows_and_between_those_A": [4.1, 12.9], "doubts": ["Some of these results are doubtful; see the notes after them."], "results": {"r²SCAN": {"specific_resistance_fOhm_m2": 1.92, "conductance_per_fOhm_m2": 0.274, "perfect_crystal's_ballistic_conductance_per_fOhm_m2": 0.578, "percent_of_channels_reflected": 52.6, "program's_estimate_of_the_k_sum's_error_in_the_conductance_percent": 0.6}, "PBEsol": {"specific_resistance_fOhm_m2": 1.87, "conductance_per_fOhm_m2": 0.2783, "perfect_crystal's_ballistic_conductance_per_fOhm_m2": 0.581, "percent_of_channels_reflected": 52.1, "program's_estimate_of_the_k_sum's_error_in_the_conductance_percent": 0.6}, "LAK": {"specific_resistance_fOhm_m2": 1.95, "conductance_per_fOhm_m2": 0.271, "perfect_crystal's_ballistic_conductance_per_fOhm_m2": 0.576, "percent_of_channels_reflected": 53.0, "program's_estimate_of_the_k_sum's_error_in_the_conductance_percent": 0.6}}, "clean_boundary's_specific_resistance_fOhm_m2": {"r²SCAN": 1.79, "PBEsol": 1.76, "LAK": 1.81}, "added_resistance_fOhm_m2": {"r²SCAN": 0.13, "PBEsol": 0.11, "LAK": 0.15}, "added_as_percent_of_the_clean": {"r²SCAN": 7, "PBEsol": 6, "LAK": 8}, "agreement": "All 3 methods with a value have it raise the resistance, by 6% to 8%.", "in_r²SCAN": {"guest's_neighbours_within_1.25_times_its_shortest_bonds_A": {"Al": [1.88], "Sc": [2.14, 2.4, 2.4]}, "widening_over_the_clean_boundary_A": 0.09, "grains'_slide_from_the_start_A": 0.01, "largest_change_in_a_distance_under_3.5_A_from_the_start_A": 0.29, "guest's_Bader_charge_e": "left out, as the program doubted its basins"}, "notes_on_the_results": {"doubts": ["In r²SCAN and PBEsol and LAK this cell or the clean one lacks the second, refined self-consistent run, so their difference is less sure."]}}], "the_boundary": {"about": "In r²SCAN, for the clean boundary in the periodic bicrystal. A bond joins unlike atoms within 3.61 Å. An atom is disturbed if its neighbours lie, as a root mean square, over a tenth of the shortest bond from their places in either grain.", "lattice_constants_A": [4.087, 4.087, 4.087], "energy_J_m2": 0.948, "excess_volume_A3_per_A2": 0.36, "repeat's_area_A2": 52.8, "the_boundary's_plane_is": "no mirror or glide plane", "disturbed_atoms_per_nm2": 36.0, "net_bonds_missing_per_nm2": 7.6, "shortest_distances_A": {"bicrystal": {"Al–Al": 2.54, "Al–Sc": 2.85, "Sc–Sc": 3.39}, "bulk": {"Al–Al": 2.89, "Al–Sc": 2.89, "Sc–Sc": 4.09}}}, "structure_at_1.89_guests_per_nm2": {"guest's_place_among_the_atoms_between_counted_from_0": 34, "repeat_in_the_plane_A": [[4.0866, 0.0, 0.0], [0.0, 12.923, 0.0]], "lower_crystal": {"fills_the_heights_below_A": 4.197, "vectors_A": [[4.0866, 0.0, 0.0], [0.0, 12.923, 0.0], [0.0, -3.8769, 1.2923]], "atoms_A": [["Sc", 3.065, 8.66, 7.105], ["Al", 5.108, 6.721, 7.751], ["Al", 5.108, 9.306, 9.043], ["Al", 3.065, 7.367, 9.689]]}, "atoms_between_A": [["Al", 3.065, 9.95, 4.524], ["Sc", 3.065, 3.499, 4.527], ["Al", 1.022, 8.015, 5.179], ["Al", 1.022, 1.56, 5.167], ["Al", 3.065, 6.082, 5.828], ["Sc", 3.065, 12.547, 5.809], ["Al", 1.022, 4.156, 6.473], ["Al", 1.022, 10.596, 6.452], ["Al", 3.065, 2.216, 7.103], ["Sc", 3.065, 8.651, 7.138], ["Al", 1.022, 0.268, 7.729], ["Al", 1.022, 6.725, 7.78], ["Al", 3.065, 11.246, 8.37], ["Sc", 3.065, 4.802, 8.426], ["Al", 1.022, 9.3, 9.059], ["Al", 1.022, 2.859, 9.059], ["Sc", 3.065, 0.899, 9.656], ["Al", 3.065, 7.36, 9.79], ["Al", 1.022, 11.897, 10.287], ["Al", 1.022, 5.474, 10.403], ["Sc", 3.065, 9.977, 10.915], ["Al", 3.065, 3.453, 10.985], ["Al", 1.023, 1.508, 11.603], ["Al", 1.022, 8.09, 11.765], ["Al", 3.066, 12.482, 12.302], ["Sc", 3.065, 6.015, 12.478], ["Al", 1.022, 3.982, 12.679], ["Al", 1.022, 10.692, 12.796], ["Sc", 3.066, 2.197, 13.656], ["Al", 1.022, 0.191, 14.03], ["Al", 1.021, 7.066, 14.192], ["Sc", 3.065, 9.108, 14.218], ["Al", 1.024, 4.616, 15.123], ["Al", 1.022, 10.786, 15.492], ["F", 3.067, 2.659, 15.75], ["Al", 3.065, 6.372, 15.781], ["Al", 3.066, 12.539, 15.878], ["Sc", 1.023, 1.664, 16.512], ["Al", 1.022, 8.272, 16.517], ["Al", 3.065, 10.02, 17.175], ["Al", 3.066, 3.712, 17.302], ["Sc", 1.022, 5.579, 17.842], ["Al", 1.022, 11.992, 17.91], ["Al", 3.066, 1.0, 18.491], ["Al", 3.065, 7.498, 18.49], ["Al", 1.023, 2.948, 19.109], ["Sc", 1.022, 9.393, 19.208], ["Al", 3.065, 11.351, 19.794], ["Al", 3.066, 4.932, 19.819], ["Sc", 1.022, 0.363, 20.45], ["Al", 1.022, 6.827, 20.461], ["Al", 3.066, 2.304, 21.077], ["Al", 3.065, 8.756, 21.123], ["Sc", 1.022, 4.238, 21.733], ["Al", 1.022, 10.708, 21.768], ["Al", 3.065, 12.644, 22.401], ["Al", 3.065, 6.176, 22.399], ["Al", 1.022, 1.661, 23.042], ["Sc", 1.022, 8.118, 23.055], ["Al", 3.065, 3.593, 23.687], ["Al", 3.065, 10.058, 23.701], ["Al", 1.022, 5.524, 24.338], ["Sc", 1.022, 11.998, 24.349], ["Al", 3.065, 7.464, 24.992], ["Al", 3.065, 1.011, 24.982]], "upper_crystal": {"fills_the_heights_above_A": 25.318, "vectors_A": [[-4.0866, 0.0, 0.0], [0.0, -12.923, 0.0], [0.0, 3.8769, 1.2923]], "atoms_A": [["Sc", 1.022, 9.405, 19.179], ["Al", -1.021, 11.344, 19.826], ["Al", -1.021, 8.759, 21.118], ["Al", 1.022, 10.697, 21.764]]}}, "run_times": ["r²SCAN relaxation between two leads, in our DFT code (108 atoms): 12 s on one H200.", "r²SCAN relaxation of a bicrystal and its third vector, in our DFT code, 4 runs (88 to 177 atoms): 47 to 380 s each on 32 vCPUs (AMD EPYC, AMD EPYC 9755).", "r²SCAN relaxation between two leads, in our DFT code, 2 runs (109 to 217 atoms): 222 to 275 s each on 32 vCPUs (AMD EPYC, AMD EPYC 9755).", "r²SCAN transmission in our DFT code, 3 runs (156 to 313 atoms): 97 to 367 s each on one H100.", "PBEsol transmission in our DFT code, 3 runs (156 to 313 atoms): 80 to 356 s each on one H100.", "LAK transmission in our DFT code, 3 runs (156 to 313 atoms): 126 to 382 s each on one H100."]}